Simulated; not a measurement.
{"formula": "SrZr2N3", "space_group": "Immm", "property": "optical response and colour of a metal", "method": {"name": "r²SCAN", "program": "dft", "known_error": "In our tests on 21 metals, its reflectance near 633 nm missed the measured one by 4 percentage points in the median, but by 19 to 28 in copper, TiN and AuAl₂, and in an earlier test by 38 in VN."}, "notes": ["The spectrum is that of independent particles, without local fields or spin–orbit coupling. The free electrons' damping isn't calculated, but taken as 0.1 eV. The transitions between bands are smeared by 0.1 eV, and their lifetimes, which would smooth peaks and dips, are left out.", "A reflectance is a flat surface's at normal incidence, and the colour is that of its mirror reflection in daylight. They and ε are means over polarisations. The film is free-standing and has that mean ε, and the sunlight is AM1.5G. The sphere is far smaller than the wavelength, and a value for a range is a mean over photon energy. The dip is the lowest clear local minimum from 390 to 750 nm, and its place is only rough.", "The lowest plasmon is taken as the first energy at which ε₁ rises through zero with an ε₂ under 2, or under 5 if that zero is sharp. The strongest peak of energy loss can lie far higher. Over 8 eV ε₁ often grazes zero, so the plasmon can be many eV wide, and another zero could have counted. Its energy hasn't been tested against measurement."], "values": {"unscreened_plasma_energy_of_free_electrons_eV": 3.06, "least_unscreened_plasma_energy_over_polarisations_eV": 2.54, "polarisation_of_plasmon_and_onset": "along a", "lowest_plasmon_eV": 12.86, "interband_onset_eV": null, "reflectance_percent": {"450 nm": 23, "550 nm": 21, "633 nm": 19, "650 nm": 19}, "permittivity_at_633_nm": {"ε1": 3.7, "ε2": 3.6}, "dip_in_reflectance": {"wavelength_nm": 640, "reflectance_percent": 19}, "interband_ε2": {"0.5 eV": 4.2, "0.75 eV": 6.1, "1 eV": 6.1, "1.25 eV": 6.5, "1.5 eV": 7.2, "2 eV": 3.5, "3 eV": 4.0, "5 eV": 6.4}, "colour_CIELAB": {"L*": 52, "a*": 1, "b*": -3, "C*": 4}, "sunlight_absorbed_by_an_opaque_piece_percent": 70, "daylight_through_a_10_nm_film_percent": 69, "width_of_hyperbolic_range_eV": 0.0, "absorption_of_a_small_sphere_in_water_um2_per_um3": {"400 to 700 nm": 11, "700 to 1350 nm": 12}, "mean_interband_ε2_from_800_to_2500_nm": 6.2}, "structure": {"cell": {"a": 3.607, "b": 4.493, "c": 11.161}, "sites": [["Sr", "2a", 0, 0, 0], ["Zr", "4i", 0, 0, 0.3133], ["N", "2c", 0.5, 0.5, 0], ["N", "4j", 0.5, 0, 0.2043]], "relaxed_in": "r²SCAN", "starting_structure": "a guess, made by putting other elements into a known structure and scaling its cell"}, "ground_state": {"method": "r²SCAN", "program": "dft", "energy_above_hull_meV_per_atom": 59, "magnetic_order": "none"}, "notes_on_the_results": {"notes": ["The free electrons' plasma energy is 3.06 eV (3.4 along a, 3.2 along b and 2.5 along c). The plasmon is given for light polarised along a, where the crystal conducts best. That polarisation's ε₁ first rises through zero at 1.47 eV, but with an ε₂ of 4.5 that is too damped to count as a plasmon. With such a loss a zero counts only if its width is under a fifth of its energy, and this one's width is 0.96 eV. The lowest zero that is sharp, or has little loss, is the plasmon at 12.86 eV.", "Up to 8 eV, the mean ε₂ of the transitions between bands has local peaks of 7.2 at 1.5 eV, 6.7 at 4.8 eV and 7.0 at 7.3 eV. For light polarised along a, the ε₂ of the transitions between bands is already over 1 at 0.3 eV, the lowest energy that is looked at, so no onset is given. A clear window, in which it stays under 1 just above the plasmon, is looked for only where the plasmon lies under 5 eV.", "At 633 nm, depending on the polarisation, it reflects 18% along a, 23% along b and 15% along c, a contrast of 8 points.", "Between 0.5 and 5 eV, a small sphere of it in water absorbs with its most prominent peak at 1.76 eV, where its cross-section for each volume is 16 μm² per μm³ and ε is 1.0 + 6.5i for the polarisation that absorbs most. By 5 eV that cross-section has risen further, to 32. The sphere's plasmon needs ε₁ near −3.5 and a small ε₂.", "From 0.67 eV to 1.46 eV, ε₁ is negative for one polarisation and positive for another. But to count as hyperbolic it has to be larger in size than ε₂ in both, and no such range is 0.05 eV wide. Within that stretch it comes nearest at 0.79 eV, where ε is −9.3 + 12i along a, −2.9 + 7.9i along b and 3.5 + 4.4i along c.", "The remaining notes are on the crystal's structure and ground state.", "The crystal lies 59 meV per atom above another structure of this formula, one from our own calculations in space group P-3m1."]}, "run_times": {"this_property": ["r²SCAN single point with independent-particle optics (6 atoms, 648 k-points, 324-point k-mesh for the optics, 69 bands, k·p interpolation between the k-points): 42 s on 4 vCPUs (AMD EPYC)."]}}